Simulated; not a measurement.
{"formula": "HoNiGe2", "space_group": "Cmcm", "property": "surface energy and work function", "of": {"face": "(1 3 1)", "termination": "Ni, with Ge at 0.41 Å beneath it as cut"}, "method": {"name": "r²SCAN on a slab", "program": "our DFT code", "known_error": "In our r²SCAN tests, work functions were 0.2 eV too low on average and up to 0.7 (37 faces of 16 crystals), and five elements' mean surface energies within 21% of measurement; compounds' are untested."}, "notes": ["The slab has no spin, so any moment that Ni would take up at the face is left out.", "The surface stress is rough: in our test on one face of a metal, it went from 0.8 to 1.9 N/m with the mesh and the thickness.", "The cut breaks 18.5 Ho–Ge (3.09 to 3.21 Å), 7.4 Ho–Ni (3.11 Å), 7.4 Ni–Ge (2.36 to 2.37 Å) and 1.8 Ge–Ge (2.47 Å) bonds per nm², for the two new faces together.", "The slab is bare and stoichiometric. A learned potential (PET-OMat) chose its cut and starting positions, from which r²SCAN relaxed it. A reconstruction may have been missed, and no other thickness was tried.", "The remaining notes are on the crystal's structure and ground state.", "Ho is calculated as trivalent, with its 4f electrons held in the core, so their moment and levels are left out. Its PAW file is pslibrary's, regenerated with an added f projector that was set by agreement with VASP."], "structure": {"cell": {"a": 4.05, "b": 16.658, "c": 4.107}, "sites": [["Ho", "4c", 0, 0.1082, 0.25], ["Ni", "4c", 0, 0.322, 0.25], ["Ge", "4c", 0, 0.4585, 0.25], ["Ge", "4c", 0, 0.7489, 0.25]], "relaxed_in": "r²SCAN", "starting_structure": "a calculated one from the Materials Project", "slab": {"atoms": 32, "thickness_A": 10.2, "surface_cell": {"a": 5.77, "b": 9.5, "gamma": 99.1}}}, "values": {"surface_energy_J_per_m2": 1.07, "work_function_eV": 4.16, "tensile_surface_stress_averaged_over_directions_N_per_m": 1.7, "outer_atoms_move_out_from_slab_middle_A": {"Ni": -0.38}}, "ground_state": {"method": "r²SCAN", "program": "our DFT code", "energy_above_hull_meV_per_atom": 0, "magnetic_order_without_4f_moments": "none"}, "run_times": {"this_property": ["The learned potential PET-OMat, first guess at the structure, which DFT may not use (8 atoms): 7 s on 4 vCPUs (Intel Xeon).", "The learned potential PET-OMat, screening and relaxations of candidate slabs, 3 runs (at most 112 atoms): from 23 s (1 face) to 3.6 min (14 faces) on 16 vCPUs (AMD EPYC), summing to 4.3 min.", "Our DFT code, r²SCAN relaxation in a fixed cell, 2 runs (cell with vacuum, 5 steps): 25 s (16 atoms, 81 k-points) and 39 s (32 atoms, 28 k-points) on 16 vCPUs.", "Our DFT code, r²SCAN relaxation in a fixed cell (24 atoms, 45 k-points, cell with vacuum, 5 steps): 4.8 min on 4 vCPUs (Intel Xeon Platinum 8259CL).", "Our DFT code, r²SCAN single point, 3 runs: from 1.8 min (8 atoms, 1,568 k-points) to 8.7 min (32 atoms, 60 k-points, cell with vacuum) on 4 vCPUs, summing to 15 min.", "Our DFT code, r²SCAN single point (24 atoms, 98 k-points, cell with vacuum): 4 s on one H100 GPU.", "Our DFT code, r²SCAN single point, 2 runs: 26 s (16 atoms, 196 k-points, cell with vacuum) and 33 s (8 atoms, 1,568 k-points) on 16 vCPUs (Intel Xeon).", "Together these used 3.0 vCPU-hours and 4 s of an H100.", "These runs were for 3 cuts of its faces together."]}}